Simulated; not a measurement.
{"formula": "CuMnSnSe4", "space_group": "Imma", "property": "electric field gradients and quadrupole couplings", "method": {"name": "r²SCAN", "program": "dft", "known_error": "In our tests on 74 crystals, none a known magnet or with a U, 83 quadrupole couplings lay typically 10% from the measured ones, but small ones can be far off, and in four salts with nearly degenerate d orbitals Fe's Mössbauer splittings were mostly 1.6 to 3 times too large."}, "notes": ["The gradients are for atoms at rest. Vzz is the tensor's principal value of largest size. A coupling is the size of eQVzz/h, for the isotope's tabulated quadrupole moment Q (Stone, IAEA, INDC(NDS)-0833, 2021). A site's number counts its element's sites in the structure's order.", "Spin–orbit coupling is left out, which can move the gradients at and beside Sn. In our tests it moved some heavy elements' by next to nothing, and Bi's in Bi₂Se₃ by over half.", "The gradients are those of the magnetic state, whose order, uneven filling of the orbitals or slight distortion can give a site a gradient or an asymmetry that the structure's symmetry forbids. Where it makes a site's atoms differ, the largest is given. An NQR line leaves out the hyperfine field of that order, which would split it.", "The remaining notes are on the crystal's structure and ground state.", "Without a U, r²SCAN can turn an insulating sulfide or selenide with moments into a metal, as r²SCAN did GaV₄S₈ in our tests, though most such metals had no gap in HSE06 either.", "r²SCAN can give a metal moments that are too large, or that the real one lacks, and can choose the wrong order."], "caution": "Some of these results are doubtful; see the notes after them.", "structure": {"cell": {"a": 7.594, "b": 7.736, "c": 10.722}, "sites": [["Cu", "4e", 0, 0.25, 0.6361], ["Mn", "4c", 0.25, 0.25, 0.25], ["Sn", "4a", 0, 0, 0], ["Se", "8h", 0, 0.0165, 0.2508], ["Se", "8i", 0.2482, 0.25, 0.4929]], "relaxed_in": "r²SCAN", "starting_structure": "a calculated one from the Alexandria database"}, "values": {"sites": {"Cu": {"Vzz_1e21_V_per_m2": -0.49, "asymmetry": 0.29, "Vzz_axis": "along b", "isotope": "63Cu", "quadrupole_coupling_size_MHz": 2.61, "highest_NQR_line_MHz": 1.32}, "Mn": {"Vzz_1e21_V_per_m2": 0.7, "asymmetry": 0.2, "isotope": "55Mn", "quadrupole_coupling_size_MHz": 5.61, "highest_NQR_line_MHz": 1.67}, "Sn": {"Vzz_1e21_V_per_m2": -2.84, "asymmetry": 0.34}, "Se1": {"Vzz_1e21_V_per_m2": 9.29, "asymmetry": 0.26}, "Se2": {"Vzz_1e21_V_per_m2": -6.28, "asymmetry": 0.45}}}, "ground_state": {"method": "r²SCAN", "program": "dft", "energy_above_hull_meV_per_atom": 9, "magnetic_order": "ferromagnetic"}, "notes_on_the_results": {"notes": ["At Cu, a coarser mesh of k-points changes the gradient by 14%.", "By Löwdin's projections, Cu's d orbitals hold 9.74 electrons, and dxy + dx²−y² − (dxz + dyz)/2 − dz² is +0.02, with z along the axis of Vzz. These counts move charge from anions to cations, so they compare only between sites with like neighbours, and to about 0.03 electron. A positive imbalance makes Vzz more positive, but uneven p orbitals, which aren't counted, often outweigh it.", "At Mn, Sn, Se1 and Se2, a coarser mesh of k-points may change the gradient by up to a quarter, or by 0.04 × 10²¹ V/m² where it is small."]}, "run_times": {"this_property": ["r²SCAN single point with electric field gradients, 2 runs (14 atoms, spin-polarised): 59 s (300 k-points) and 1.9 min (576 k-points) on 16 vCPUs (AMD EPYC).", "r²SCAN single point (14 atoms, 300 k-points, spin-polarised): 60 s on 16 vCPUs (AMD EPYC).", "Together these used 61 vCPU-minutes."]}}